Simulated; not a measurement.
{"formula": "C4H6AuClN2", "space_group": "P-1", "property": "band gap", "method": {"name": "HSE06, without phonons or spin–orbit coupling, but for the values that name the coupling", "program": "dft", "known_error": "In our tests on crystals of molecules or rare-gas atoms, HSE06's gap was 2 to 4.6 eV narrower than our G₀W₀'s and 3.8 narrower than one measured band gap, though 0.3 above one edge of absorption."}, "notes": ["The change that spin–orbit coupling makes to the gap is from HSE06 made self-consistent with it.", "Coordinates of k are in the reciprocal axes of the conventional cell."], "structure": {"cell": {"a": 8.996, "b": 8.742, "c": 9.932, "alpha": 66.74, "beta": 81.02, "gamma": 61.16}, "sites": [["Au", "1a", 0, 0, 0], ["Au", "1f", 0.5, 0, 0.5], ["Au", "2i", 0.1949, 0.9709, 0.6809], ["C", "2i", 0.069, 0.2333, 0.1132], ["C", "2i", 0.1701, 0.4189, 0.1759], ["C", "2i", 0.2701, 0.1207, 0.9733], ["C", "2i", 0.3075, 0.2293, 0.016], ["C", "2i", 0.3308, 0.6327, 0.2654], ["C", "2i", 0.3435, 0.328, 0.6019], ["C", "2i", 0.3797, 0.8207, 0.3708], ["C", "2i", 0.3905, 0.4187, 0.6579], ["N", "2i", 0.1209, 0.1246, 0.0347], ["N", "2i", 0.1793, 0.2992, 0.1034], ["N", "2i", 0.4356, 0.6774, 0.3251], ["N", "2i", 0.4883, 0.1789, 0.5847], ["H", "2i", 0.0439, 0.7358, 0.824], ["H", "2i", 0.0389, 0.4966, 0.2009], ["H", "2i", 0.2172, 0.5154, 0.1023], ["H", "2i", 0.2034, 0.6893, 0.3058], ["H", "2i", 0.2191, 0.3585, 0.5722], ["H", "2i", 0.2475, 0.3323, 0.2779], ["H", "2i", 0.2474, 0.9152, 0.3753], ["H", "2i", 0.3357, 0.044, 0.902], ["H", "2i", 0.3184, 0.5418, 0.6857], ["H", "2i", 0.327, 0.6921, 0.1457], ["H", "2i", 0.3872, 0.4808, 0.3014], ["H", "2i", 0.4106, 0.2643, -0.0065], ["Cl", "2i", 0.016, 0.2257, 0.494], ["Cl", "2i", 0.3665, 0.7058, 0.8671]], "relaxed_in": "r²SCAN+rVV10", "starting_structure": "a measured one from the Crystallography Open Database"}, "values": {"band_gap_eV": 4.42, "gap_type": "direct", "valence_top_at": "zone-boundary point k = (0, 0.5, 0)", "conduction_bottom_at": "zone-boundary point k = (0, 0.5, 0)", "least_direct_gap_eV": 4.42, "band_gap_with_spin_orbit_eV": 4.25, "least_direct_gap_with_spin_orbit_eV": 4.25}, "ground_state": {"method": "r²SCAN+rVV10", "program": "dft", "energy_above_hull_meV_per_atom": 242, "band_gap_eV": 3.56, "band_gap_with_spin_orbit_eV": 3.39, "magnetic_order": "none"}, "notes_on_the_results": {"notes": ["The remaining notes are on the crystal's structure and ground state.", "Its volume ends 8% smaller and its cell's b ends 7% shorter than in the measured structure from which it began. The calculation leaves out thermal and zero-point expansion."]}, "run_times": {"this_property": ["HSE06 single point with band energies (56 atoms, 12 k-points, bands at 8 k-points): 35 s on 32 vCPUs (Intel Xeon).", "HSE06 single point (56 atoms, 8 k-points): 21 s on 16 vCPUs (AMD EPYC).", "HSE06+SOC single point (56 atoms, 8 k-points): 3.4 min on 32 vCPUs (Intel Xeon).", "Together these used 2.2 vCPU-hours."]}}